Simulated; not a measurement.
{"formula": "BaGe2", "space_group": "Pnma", "property": "point defect", "of": {"defect": "Al on Ge's site", "site": ["Ge", "4c", 0.422, 0.25, 0.5908]}, "method": {"name": "DD-RSH-CAM supercell at one k-point, with the atoms held where r²SCAN left them after a search in PBEsol, and corrected for its size", "program": "VASP 6.6.1, with our DFT code for the band gap and the permittivities, and pydefect 0.10.1 for the correction", "known_error": "Four deep acceptors' levels were 0.4 to 1.2 eV deeper than measured."}, "notes": ["Charges from +1 to −1 were calculated, in a supercell of 48 atoms whose images lie 11.5 Å apart. There, at one mean-value k-point, away from Γ, VASP relaxed twelve defect structures with PBEsol, and then, with r²SCAN, the best at each charge that the defect held. A relaxation stops, often at its first step in the second functional, once it is predicted to gain under 4 meV more in the first or 8 meV in the second, and that gain is counted. One that runs out of steps may have up to 50 meV left. The size correction (after Kumagai and Oba) uses a static permittivity of 18.2 to 19.6 by axis. Of three sites it is on the one that is lowest at a charge of −1, by 0.06 and 0.16 eV in PBEsol. Its other charges were started only there, and on another site its levels may differ.", "Only the nearest neighbours are listed, so longer bonds may be left out."], "caution": "Some of these results are doubtful; see the notes after them.", "values": {"host_band_gap_eV": 0.97, "stable_charges": [0, -1], "transition_levels": [{"charges": "0/-1", "above_valence_band_eV": null, "below_conduction_band_eV": null}]}, "structure": {"cell": {"a": 9.181, "b": 6.844, "c": 11.704}, "sites": [["Ba", "4c", 0.0137, 0.25, 0.1918], ["Ba", "4c", 0.3457, 0.25, 0.9057], ["Ge", "4c", 0.1955, 0.25, 0.4608], ["Ge", "4c", 0.422, 0.25, 0.5908], ["Ge", "8d", 0.1933, 0.0647, 0.6482]], "relaxed_in": "r²SCAN", "starting_structure": "a calculated one from the Materials Project"}, "ground_state": {"method": "r²SCAN", "program": "our DFT code", "energy_above_hull_meV_per_atom": 0, "magnetic_order": "none"}, "notes_on_the_results": {"notes": ["VASP then ran DD-RSH-CAM on two of the defect's structures and on the perfect cell, with the atoms held. Those are the states that were stable in r²SCAN or might become so, and the hybrid hasn't tested any other charge. The valence-band top is the perfect cell's highest level, moved by r²SCAN's step from its k-point to the true top, and the gap of 1.0 eV is DD-RSH-CAM's by our DFT code. DD-RSH-CAM's share of exact exchange falls from 100% at short range to 9% at long range, which is the inverse of the crystal's electronic permittivity, and is half way between at 0.4 Å.", "A carrier is widely spread in the hybrid. In so small a cell its exchange with itself and the size correction then make its level too deep, so that isn't settled. In our tests such acceptors came out 0.15 to 0.35 eV deeper than measured.", "As the Fermi level rises through the gap, the defect's charge goes from 0 to −1. (0/−1) isn't settled, and came out 0.35 eV above the valence-band top and 0.63 eV below the conduction-band bottom. No positive state was found to be stable in the gap.", "Counting from the valence-band top, the study from r²SCAN's energies, in HSE06's gap of 1.0 eV, has (0/−1) at 0.22 eV. That puts (0/−1) 0.77 eV below HSE06's conduction-band bottom.", "At a charge of −1, it has 3 Ge at 2.60 to 2.64 Å, where Ge had 3 Ge at 2.54 to 2.58 Å. At a charge of 0, with one unpaired electron, it has 3 Ge at 2.61 to 2.70 Å, where Ge had 3 Ge at 2.54 to 2.58 Å.", "At a charge of 0 a carrier has a wide orbital, which in so small a cell gains up to 0.14 eV too much by exchange with itself, so it may be bound that much less.", "The remaining notes are on the crystal's structure and ground state.", "At its size, the gap in r²SCAN is typically 20 to 40% too narrow, by our tests, and can be under half the real one."]}, "run_times": {"this_property": ["Our DFT code, r²SCAN DFPT permittivity and Born charges with their ground state (24 atoms, 36 k-points, further k-points of its own for the field's response): 3.8 min on 16 vCPUs (AMD EPYC).", "Our DFT code, RPA@r²SCAN dielectric matrix at one q-point with its ground state (24 atoms, 2 k-points, 3,068 empty bands, 100 eV screening cutoff): 5.3 min on 16 vCPUs (AMD EPYC).", "Our DFT code, DD-RSH-CAM single point (24 atoms, 18 k-points): 3.2 min on 32 vCPUs (Intel Xeon).", "Our DFT code, DD-RSH-CAM's screened stand-in single point with band energies (24 atoms, 18 k-points, bands at 3 k-points): 6.4 min on 32 vCPUs (AMD EPYC).", "Our DFT code, r²SCAN single point (24 atoms, 18 k-points): 90 s on 4 vCPUs (AMD EPYC 7R43).", "Our DFT code, HSE06 single point with band energies (24 atoms, 18 k-points, bands at 3 k-points): 4.5 min on 32 vCPUs (AMD EPYC).", "Our DFT code, r²SCAN single point with band energies (24 atoms, 32 k-points, bands at 4 k-points): 45 s on 4 vCPUs (Intel Xeon 6975P-C).", "Our DFT code, r²SCAN DFPT Γ-point phonons, permittivity and Born charges with their ground state (24 atoms, 36 k-points, further k-points of its own for the field's response): 10 min on 16 vCPUs (AMD EPYC).", "pydefect, finite-size charge corrections, 13 runs: 2 s each on 4 vCPUs (AMD EPYC), summing to 26 s.", "Its runs, timed or not, include those on the perfect crystal, and the semilocal search for the defect's structures."]}}